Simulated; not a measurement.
{"formula": "BaCaFeF7", "space_group": "P2/c", "property": "magnetic ground state among collinear orders", "method": {"name": "r²SCAN+U (U = 2.5 eV on Fe)", "program": "dft", "known_error": "On oxides and halides with a U in our tests, it told rightly whether a magnet has a net moment or is an antiferromagnet in 158 of 184, missed measured ordered moments by 0.3 μB on average, and gave an order to 10 of 11 that really have none. Its competing phases and elements may have used any of our builds. Put on one zero, their energies agreed within 0.13 meV per atom in nine of ten, but about one magnetic run in fifty ended in another state."}, "notes": ["The moments are spins alone, and a site's is that within a sphere whose radius is about 0.4 of its atom's shortest bond.", "A label such as F1 counts that element's sites, in the structure's order.", "In our tests on five chlorides and bromides, the gap in r²SCAN with a U was up to 1.5 eV too narrow. We have tested no fluoride, whose gap may be several eV too narrow."], "caution": "Some of these results are doubtful; see the notes after them.", "values": {"magnetic_order": "antiferromagnetic", "kind_of_order_is_decided_in_this_method": true, "net_moment_μB_per_formula_unit": 0.0, "site_moments_μB": {"Fe": [4.02, -4.02], "F1": [0.1, -0.1], "F2": [0.07, -0.07], "F4": [0.08, -0.08], "F5": [0.1, -0.1], "F6": [0.08, -0.08], "F7": [0.12, -0.12]}, "list_of_orders": [{"order": "spins opposed in all of the Fe–Fe pairs at 5.05 Å, all at 5.43 Å, all at 5.72 Å and none at 5.96 Å", "energy_meV_per_magnetic_atom": -1.3}, {"order": "spins opposed in none of the Fe–Fe pairs at 5.05 Å, all at 5.43 Å, all at 5.72 Å and none at 5.96 Å", "energy_meV_per_magnetic_atom": -1.2}, {"order": "the ground state's order (spins opposed in all of the Fe–Fe pairs at 5.05 Å, none at 5.43 Å, all at 5.72 Å and all at 5.96 Å)", "energy_meV_per_magnetic_atom": -1.1}, {"order": "spins opposed in none of the Fe–Fe pairs at 5.05 Å, none at 5.43 Å, all at 5.72 Å and all at 5.96 Å", "energy_meV_per_magnetic_atom": -0.9}, {"order": "parallel spins", "energy_meV_per_magnetic_atom": 0}]}, "structure": {"cell": {"a": 5.428, "b": 5.435, "c": 19.715, "beta": 103.71}, "sites": [["Ba", "4g", 0.1785, 0.2398, 0.4309], ["Ca", "2e", 0, 0.6798, 0.25], ["Ca", "2f", 0.5, 0.2099, 0.25], ["Fe", "4g", 0.3244, 0.2265, 0.6193], ["F", "4g", 0.0035, 0.2846, 0.9439], ["F", "4g", 0.1496, 0.0207, 0.6777], ["F", "4g", 0.24, 0.3795, 0.3102], ["F", "4g", 0.2474, 0.4971, 0.6756], ["F", "4g", 0.3412, 0.0631, 0.0632], ["F", "4g", 0.3696, 0.1218, 0.8146], ["F", "4g", 0.4778, 0.4061, 0.5596]], "relaxed_in": "r²SCAN+U (U = 2.5 eV on Fe)", "starting_structure": "a guess, made by putting other elements into another crystal's structure, and relaxing or resizing it with learned potentials"}, "ground_state": {"method": "r²SCAN+U", "program": "dft", "energy_above_hull_meV_per_atom": 3}, "notes_on_the_results": {"notes": ["By their coarse meshes of k-points, the list's energies can be several meV off.", "Spins are opposed in all of the Fe–Fe pairs at 5.05 Å and in none at 5.43 Å. The spins form alternating (001) layers, 4.6 to 5.0 Å apart.", "No state is clearly lower than this one, of those found from 18 collinear starts. The list's distances and energies, per Fe, are from rougher runs with fewer k-points, on the structure relaxed from parallel spins. With the full k-points, and relaxed only where that promised a gain, this state lies 1.1 meV per Fe below parallel spins. Relaxing this order promised next to no gain, so its structure is the one to which the parallel start relaxed. The list leaves out further states, from −0.9 up."]}}